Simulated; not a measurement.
{"formula": "Hg3(AsO4)Br", "space_group": "P2_13", "property": "effective masses", "method": {"name": "r²SCAN without spin–orbit coupling or phonons, as the bare bands' conductivity masses, averaged over each edge's carriers at 300 K", "program": "The DFT code and BoltzTraP2 26.3.1", "known_error": "We have no test on bands as narrow as its holes', whose masses depend strongly on the functional, and whose real carriers often hop as small polarons, while in our tests the electrons' masses of 12 semiconductors were 8% off HSE06's."}, "notes": ["The distance to the next band is the least at one k-point, among the states within 0.1 eV of the edge.", "Spin–orbit coupling on its heavy atoms can change the masses markedly.", "Coordinates of k are in the reciprocal axes of the conventional cell.", "The remaining notes are on the crystal's structure and ground state.", "The gap in r²SCAN is typically 20 to 30% too narrow, by our tests."], "values": {"electron_mass_mₑ": 0.87, "electron_density_of_states_mass_mₑ": 3.5, "effective_density_of_conduction_states_at_300_K_per_cm3": 1.7e+20, "conduction_bottom_at": "near k = (0.3, 0.3, 0.3)", "distance_to_the_next_conduction_band_eV": 0.05, "hole_mass_mₑ": 4.5, "hole_density_of_states_mass_mₑ": 11, "effective_density_of_valence_states_at_300_K_per_cm3": 8.9e+20, "valence_top_at": "near k = (0.33, 0, 0)", "distance_to_the_next_valence_band_eV": 0.0}, "structure": {"cell": {"a": 8.528}, "sites": [["Hg", "12b", 0.058, 0.3984, 0.3573], ["As", "4a", 0.4826, 0.4826, 0.4826], ["O", "4a", 0.3689, 0.3689, 0.3689], ["O", "12b", 0.1034, 0.125, 0.3981], ["Br", "4a", 0.7393, 0.7393, 0.7393]], "relaxed_in": "r²SCAN", "starting_structure": "a measured one from the Crystallography Open Database"}, "ground_state": {"method": "r²SCAN", "program": "dft", "energy_above_hull_meV_per_atom": 0, "magnetic_order": "none"}, "run_times": {"this_property": ["r²SCAN single point with band energies, 6 runs (36 atoms, 3×3×3 k-mesh): from 13 s (bands at 11 k-points) to 4.5 min (bands at 320 k-points) on 16 vCPUs (AMD EPYC), summing to 15 min.", "r²SCAN single point with band energies (36 atoms, 3×3×3 k-mesh, bands at 1 k-point): 26 s on 4 vCPUs (AMD EPYC).", "BoltzTraP2, band interpolation and Boltzmann transport (36 atoms, 8 bands, 567 irreducible k-points): 10 s on 4 vCPUs (AMD EPYC).", "Together these used 4.0 vCPU-hours."]}}